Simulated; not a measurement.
{"material": "amorphous SiO₂/largely crystalline HfO₂ with an oxide layer of 75% Ba and 25% Eu", "family": "dipole layers between amorphous silica and largely crystalline hafnia", "design": {"dopant": "Eu", "codopant": "Ba", "share": 75}, "added_cations_1e14_per_cm2": {"Ba": 5.44, "Eu": 1.81}, "method": "Learned potentials made this structure. NEP89 quenched the two films, and PET-MAD relaxed them, and then, with every mass set to 25 u, melted the middle of the stack at 5000 K, held it at 3200 K for 4.5 ps, cooled it to 1400 K in 9 ps and then to 100 K, and relaxed it. r²SCAN in VASP at 420 eV (PAW, Γ point, dipole correction) then relaxed it for up to 12 steps, towards 0.12 eV/Å. Atoms tagged 0 stayed where the potentials put them, and those tagged 2 moved as one body. A threshold shift is the vacuum step of a blank, which is the same stack with a layer of HfO₂, less this stack's. The learned potential is poor for open 4f shells, so it melted Y in place of Eu, and only the DFT relaxation tells the two apart. There Eu is trivalent, with its 4f electrons held in the core, so their levels are left out of the gap. Our DFT code has no PAW file of Eu, Gd or Yb with 4f in the core, so VASP calculated these cells. The undoped ones are our DFT code's.", "check_against_measurements": "This method missed its check: for six elements, differences between mean shifts were 0.32 V off, where 0.25 was allowed and predicting no change gives 0.44. That supports a large change's direction, and not its size. The other quantities are unchecked. No measured shift was compared for Ba. No measured shift was compared for Eu.", "limits": "There is no silicon channel, gate metal or fixed charge, and the layer was put at the interface by hand. The potentials have no explicit long-range electrostatics. PET-MAD's energies favour large dipoles more than r²SCAN's do, so it probably exaggerates differences between layers. The slab's free faces can set its gap. The melt's height is fixed by an assumed volume for each oxide, which the added thickness mostly repeats.", "note": "This is one small glass. Its step scatters from glass to glass by 0.6 to 1.2 V, depending on the layer, so only the mean of many is a prediction. A state's shares are of its weight inside VASP's PAW spheres, and another division would give other shares.", "zero_of_the_shifts": "The blank only adds HfO₂ to HfO₂, which should shift nothing, yet its vacuum step lies 0.26 ± 0.05 V from that of the stack with no layer, for an unknown cause. So the zero of these shifts is unsure by about that much, and those from the blank were mostly more negative than the measured ones.", "threshold_shift_of_all_cells_V": {"mean": -1.198, "standard_error": 0.086, "cells": 127, "mean_from_the_stack_with_no_layer": -0.934}, "r2SCAN": {"vacuum_step_hafnia_less_silica_eV": -0.469, "slab_gap_eV": 4.31, "highest_filled_state_shares": {"Si": 0.0, "O": 0.95, "Hf": 0.05, "Eu": 0.0, "Ba": 0.0}, "lowest_empty_state_shares": {"Si": 0.09, "O": 0.37, "Hf": 0.3, "Eu": 0.12, "Ba": 0.13}, "threshold_shift_V": -1.136, "largest_force_left_eV_per_angstrom": 0.184, "dopants": {"Ba": {"effective_coordination_number": 5.38, "oxygen_bond_angstrom": 2.697, "share_of_its_oxygens_on_Si": 0.6, "share_of_its_oxygens_on_Hf": 0.43}, "Eu": {"effective_coordination_number": 4.14, "oxygen_bond_angstrom": 2.205, "share_of_its_oxygens_on_Si": 0.5, "share_of_its_oxygens_on_Hf": 0.62}}, "Si_O_Si_bridges": 42, "oxygens_on_one_Si": 13, "O_O_bonds": 0}, "structure_from_the_learned_potentials": {"cell_angstrom": [10.5, 10.5, 30.0], "elements": "Si Si O O Si O O Si O Si Si Si O O O O Si Si O O O O Si O O O O O Si O Si O O O O O Si O Si O Si O O O O O O O O O Si O Si Si Si Si O Si O O O O O Si Si O O O O O O Si O Hf O Hf O O O O O O O O O Hf O Hf Hf O O O O O O Hf Hf O Hf Hf O O O O O O Hf Hf O Hf Hf Hf O O Hf O Hf O O Hf O Hf O O Hf Hf O Hf O O O O O O Hf O O O O Hf O Hf O O O Eu O O Ba O Ba Ba Eu O Ba O O O Ba O Ba", "tags": "01100001000110100010110101011010010101101011100000010111000111101101010122212111112121121221121211112112222111212221222222221211222111221122111111111111111111111", "positions_angstrom": [[4.136, 7.156, 6.5], [8.331, 8.329, 13.438], [1.607, 4.21, 12.517], [8.192, 3.64, 8.818], [0.783, 10.255, 6.152], [3.46, 0.611, 9.184], [5.888, 6.121, 8.718], [4.308, 6.244, 11.811], [10.328, 5.417, 8.096], [1.398, 2.364, 6.645], [1.23, 7.497, 6.071], [6.021, 6.747, 14.488], [9.499, 8.144, 14.526], [1.045, 3.868, 6.221], [3.537, 2.492, 10.757], [9.166, 0.664, 9.017], [3.33, 0.616, 7.576], [4.938, 7.411, 9.115], [7.212, 5.738, 14.82], [4.761, 0.127, 7.037], [8.365, 4.895, 11.067], [4.972, 6.726, 15.712], [5.347, 4.935, 7.696], [10.326, 2.211, 13.146], [4.253, 4.158, 8.605], [5.202, 6.369, 13.112], [7.31, 9.97, 7.252], [2.718, 6.423, 12.13], [9.125, 6.328, 11.165], [4.71, 5.647, 6.38], [0.833, 3.373, 13.602], [0.608, 2.029, 8.026], [0.932, 1.259, 5.516], [1.168, 0.904, 10.362], [3.703, 7.352, 8.058], [4.586, 4.808, 11.128], [5.804, 9.42, 7.321], [3.298, 0.066, 11.744], [1.527, 5.501, 11.347], [8.168, 1.87, 6.871], [10.468, 1.601, 9.463], [9.794, 10.191, 6.748], [8.471, 9.842, 12.835], [7.387, 2.48, 11.277], [7.654, 3.16, 16.345], [0.265, 6.257, 5.627], [1.03, 7.616, 7.7], [5.348, 8.243, 6.253], [2.071, 10.156, 7.17], [5.714, 8.797, 8.824], [7.937, 3.423, 7.244], [9.921, 2.796, 10.385], [8.584, 0.428, 7.495], [2.823, 1.041, 10.591], [3.635, 3.967, 10.103], [0.531, 3.212, 15.948], [6.418, 3.913, 7.068], [10.377, 4.962, 6.534], [2.784, 7.264, 5.643], [4.628, 7.421, 10.704], [8.314, 7.295, 12.152], [2.134, 4.531, 10.14], [0.682, 7.36, 17.427], [0.256, 6.779, 8.865], [8.373, 3.371, 10.402], [6.791, 8.168, 14.035], [2.973, 2.084, 6.947], [9.381, 7.118, 9.736], [0.846, 8.879, 5.3], [1.789, 2.794, 14.899], [8.918, 4.305, 6.289], [6.671, 10.056, 15.958], [3.575, 0.416, 24.636], [10.195, 7.414, 23.172], [6.061, 2.164, 22.872], [8.649, 5.711, 20.569], [6.059, 5.663, 22.879], [4.628, 7.394, 21.124], [4.467, 1.854, 18.756], [1.262, 9.932, 14.322], [7.288, 2.036, 18.949], [2.973, 4.025, 19.232], [0.81, 9.162, 22.88], [7.58, 4.076, 20.38], [0.808, 5.665, 22.885], [0.888, 7.499, 19.37], [7.374, 0.151, 20.572], [2.282, 2.165, 24.264], [4.764, 7.788, 17.447], [8.824, 3.913, 24.641], [8.784, 2.169, 22.676], [5.77, 0.123, 14.75], [9.903, 0.478, 21.046], [3.537, 2.171, 22.68], [5.044, 9.241, 18.973], [10.195, 3.914, 23.169], [3.556, 2.414, 20.449], [4.965, 6.132, 18.645], [0.895, 4.051, 19.349], [8.59, 2.26, 20.531], [6.06, 9.163, 22.877], [10.063, 7.468, 21.067], [10.08, 3.791, 20.992], [3.536, 9.162, 22.683], [3.573, 3.913, 24.638], [8.782, 5.663, 22.684], [2.281, 5.663, 24.269], [3.676, 9.024, 20.498], [0.908, 3.849, 17.334], [8.63, 9.048, 20.591], [2.281, 9.162, 24.267], [0.631, 0.407, 19.293], [8.824, 0.416, 24.631], [8.822, 7.414, 24.642], [7.53, 9.162, 24.265], [7.653, 7.377, 20.074], [10.198, 0.414, 23.164], [6.382, 3.912, 24.69], [3.532, 5.663, 22.682], [7.532, 2.165, 24.261], [3.572, 7.413, 24.637], [4.948, 0.414, 23.166], [6.385, 0.416, 24.69], [1.132, 3.912, 24.696], [3.712, 5.75, 20.22], [7.53, 5.662, 24.267], [6.543, 8.608, 16.712], [5.9, 0.521, 19.253], [1.135, 0.415, 24.69], [1.132, 7.416, 24.7], [6.382, 7.414, 24.693], [9.765, 2.015, 18.816], [4.518, 0.462, 20.936], [1.639, 5.783, 20.242], [4.944, 3.913, 23.165], [8.784, 9.16, 22.682], [4.682, 3.996, 21.037], [1.635, 2.062, 20.035], [0.81, 2.166, 22.877], [4.945, 7.412, 23.166], [9.822, 9.229, 18.995], [8.36, 1.646, 17.2], [10.086, 1.896, 16.025], [1.726, 9.42, 20.186], [3.514, 8.976, 16.508], [9.887, 0.358, 14.264], [8.273, 0.006, 15.832], [10.412, 4.242, 14.772], [1.447, 8.832, 12.007], [1.388, 0.178, 17.483], [3.594, 1.034, 16.123], [5.884, 3.985, 18.009], [1.446, 8.928, 16.222], [1.348, 6.767, 10.065], [7.896, 3.672, 13.745], [2.978, 7.578, 19.116], [6.359, 0.601, 17.221], [9.894, 5.614, 19.014], [6.036, 0.174, 12.094], [0.027, 5.98, 11.919], [8.776, 6.804, 16.702]]}, "structure_after_r2SCAN": {"cell_angstrom": [10.5, 10.5, 30.0], "elements": "Si Si O O Si O O Si O Si Si Si O O O O Si Si O O O O Si O O O O O Si O Si O O O O O Si O Si O Si O O O O O O O O O Si O Si Si Si Si O Si O O O O O Si Si O O O O O O Si O Hf O Hf O O O O O O O O O Hf O Hf Hf O O O O O O Hf Hf O Hf Hf O O O O O O Hf Hf O Hf Hf Hf O O Hf O Hf O O Hf O Hf O O Hf Hf O Hf O O O O O O Hf O O O O Hf O Hf O O O Eu O O Ba O Ba Ba Eu O Ba O O O Ba O Ba", "tags": "01100001000110100010110101011010010101101011100000010111000111101101010122212111112121121221121211112112222111212221222222221211222111221122111111111111111111111", "positions_angstrom": [[4.136, 7.156, 6.5], [8.033, 8.592, 13.227], [1.543, 4.441, 12.475], [8.192, 3.64, 8.818], [0.783, 10.255, 6.152], [3.46, 0.611, 9.184], [5.888, 6.121, 8.718], [4.279, 6.299, 11.825], [10.328, 5.417, 8.096], [1.398, 2.364, 6.645], [1.23, 7.497, 6.071], [5.621, 7.218, 14.513], [9.155, 8.528, 14.363], [1.045, 3.868, 6.221], [3.425, 2.526, 10.712], [9.166, 0.664, 9.017], [3.33, 0.616, 7.576], [4.938, 7.411, 9.115], [6.693, 6.314, 15.292], [4.761, 0.127, 7.037], [8.415, 5.02, 10.975], [4.319, 7.434, 15.419], [5.347, 4.935, 7.696], [9.808, 2.99, 12.954], [4.253, 4.158, 8.605], [5.177, 6.352, 13.147], [7.31, 9.97, 7.252], [2.709, 6.582, 12.12], [9.091, 6.485, 11.123], [4.71, 5.647, 6.38], [0.475, 3.925, 13.516], [0.608, 2.029, 8.026], [0.932, 1.259, 5.516], [1.101, 0.89, 10.333], [3.703, 7.352, 8.058], [4.524, 4.832, 11.167], [5.804, 9.42, 7.321], [3.157, 0.105, 11.753], [1.515, 5.689, 11.319], [8.168, 1.87, 6.871], [10.436, 1.621, 9.441], [9.794, 10.191, 6.748], [8.127, 10.023, 12.46], [7.371, 2.638, 11.309], [6.953, 3.538, 15.857], [0.265, 6.257, 5.627], [1.03, 7.616, 7.7], [5.348, 8.243, 6.253], [2.071, 10.156, 7.17], [5.714, 8.797, 8.824], [7.937, 3.423, 7.244], [9.925, 2.831, 10.348], [8.584, 0.428, 7.495], [2.735, 1.049, 10.561], [3.582, 4.021, 10.095], [0.058, 3.802, 15.824], [6.418, 3.913, 7.068], [10.377, 4.962, 6.534], [2.784, 7.264, 5.643], [4.668, 7.424, 10.701], [8.154, 7.357, 12.107], [2.121, 4.673, 10.115], [0.257, 8.155, 17.227], [0.256, 6.779, 8.865], [8.404, 3.46, 10.417], [6.468, 8.465, 13.787], [2.973, 2.084, 6.947], [9.372, 7.208, 9.673], [0.846, 8.879, 5.3], [1.317, 3.261, 14.838], [8.918, 4.305, 6.289], [6.248, 10.635, 15.723], [3.031, 1.267, 24.321], [9.65, 8.264, 22.858], [5.517, 3.015, 22.558], [8.149, 6.546, 20.277], [5.514, 6.514, 22.565], [4.127, 8.247, 20.816], [3.971, 2.698, 18.423], [0.601, 10.678, 13.987], [6.717, 2.871, 18.593], [2.465, 4.87, 18.975], [0.265, 10.013, 22.565], [7.099, 4.924, 20.0], [0.263, 6.515, 22.571], [0.434, 8.328, 19.139], [6.882, 0.982, 20.211], [1.738, 3.015, 23.95], [4.104, 8.543, 17.166], [8.279, 4.763, 24.326], [8.24, 3.02, 22.362], [5.453, 0.665, 14.442], [9.385, 1.29, 20.761], [2.993, 3.022, 22.366], [4.442, 10.096, 18.599], [9.65, 4.765, 22.855], [3.067, 3.265, 20.124], [4.444, 6.918, 18.349], [0.41, 4.916, 19.137], [8.027, 3.088, 20.198], [5.515, 10.014, 22.562], [9.557, 8.329, 20.772], [9.545, 4.63, 20.698], [2.991, 10.013, 22.369], [3.028, 4.764, 24.324], [8.237, 6.514, 22.369], [1.736, 6.513, 23.954], [3.171, 9.867, 20.194], [0.378, 4.506, 17.186], [8.168, 9.912, 20.273], [1.736, 10.013, 23.953], [0.153, 1.29, 19.067], [8.279, 1.267, 24.316], [8.278, 8.264, 24.328], [6.985, 10.013, 23.95], [7.224, 8.23, 19.696], [9.653, 1.265, 22.849], [5.838, 4.763, 24.375], [2.988, 6.514, 22.368], [6.987, 3.015, 23.946], [3.028, 8.264, 24.323], [4.403, 1.265, 22.851], [5.84, 1.266, 24.376], [0.588, 4.763, 24.382], [3.243, 6.571, 19.953], [6.985, 6.513, 23.953], [5.947, 9.209, 16.434], [5.362, 1.346, 18.945], [0.59, 1.266, 24.376], [0.588, 8.266, 24.385], [5.837, 8.265, 24.378], [9.185, 2.733, 18.55], [4.015, 1.301, 20.62], [1.18, 6.638, 20.011], [4.4, 4.764, 22.85], [8.239, 10.011, 22.367], [4.184, 4.831, 20.742], [1.127, 2.926, 19.816], [0.265, 3.016, 22.562], [4.4, 8.262, 22.852], [9.357, 10.097, 18.652], [7.813, 2.268, 16.924], [9.51, 2.565, 15.796], [1.224, 10.246, 19.907], [2.857, 9.7, 16.159], [9.207, 1.049, 13.778], [7.875, 0.487, 15.667], [10.121, 4.898, 14.616], [1.25, 8.973, 12.273], [1.032, 1.179, 17.314], [3.264, 1.717, 15.844], [5.407, 4.839, 17.503], [0.722, 9.909, 16.065], [1.341, 6.875, 10.052], [7.503, 4.53, 13.6], [2.5, 8.404, 18.831], [5.917, 1.186, 16.968], [9.446, 6.45, 18.775], [5.786, 0.502, 11.865], [-0.003, 6.227, 11.908], [8.261, 7.8, 16.742]]}, "run_times": ["melt and quench of 2 cells with the learned potential PET-MAD, 64 runs (161 atoms): 1,944 to 5,264 s each on 4 vCPUs (AMD EPYC, Intel Xeon).", "r²SCAN relaxation in VASP, 128 runs (161 atoms): 1,142 to 6,429 s each on 16 vCPUs (AMD EPYC, Intel Xeon).", "HSE06 single point in VASP, 4 runs (161 atoms): 1,401 to 2,580 s each on 16 vCPUs (AMD EPYC)."]}